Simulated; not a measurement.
{"formula": "Sr3SnS4", "space_group": "Pmm2", "property": "band gap under pressure", "method": {"name": "r²SCAN+rVV10, from cells of slightly less and more volume with the shape and atoms relaxed, at 0 K", "program": "dft", "known_error": "In our tests of r²SCAN on nine mostly stiff crystals without moments, the gap's dE/d ln V was on average 1.0 eV from the measured one and its dE/dP 7 meV per GPa, though a soft crystal's error per GPa can be many times that."}, "notes": ["The slopes leave out spin–orbit coupling, which can change them."], "caution": "The crystal's structure or ground state is in some doubt; see the notes after the results.", "values": {"gap_slope_with_pressure_meV_per_GPa": -61.8, "gap_slope_with_log_volume_eV": 3.21, "least_direct_gap_slope_with_log_volume_eV": 3.18, "hydrostatic_bulk_modulus_GPa": 51.9}, "structure": {"cell": {"a": 4.207, "b": 11.939, "c": 4.259}, "sites": [["Sr", "1a", 0, 0, 0], ["Sr", "2h", 0.5, 0.2536, 0.4984], ["Sn", "1b", 0, 0.5, 0.0011], ["S", "1c", 0.5, 0, 0.4997], ["S", "1d", 0.5, 0.5, 0.4058], ["S", "2g", 0, 0.252, 0.0009]], "relaxed_in": "r²SCAN+rVV10", "starting_structure": "a calculated one from the Open Quantum Materials Database"}, "ground_state": {"method": "r²SCAN+rVV10", "program": "dft", "energy_above_hull_meV_per_atom": 28, "band_gap_eV": 0.88, "band_gap_with_spin_orbit_eV": 0.85, "magnetic_order": "none"}, "notes_on_the_results": {"notes": ["With 2% less and more volume (steps of 0.02 in ln V), and the shape and atoms relaxed, the pressure changes by +1.08 and −0.99 GPa, which is a bulk modulus of 51.9 GPa. Each 1% of volume changes a by 0.30%, b by 0.33% and c by 0.37%.", "The r²SCAN+rVV10 gap changes by −66 meV when squeezed and by +63 meV when stretched, so dE/d ln V is 3.21 eV and dE/dP is −61.8 meV per GPa.", "The least direct gap changes by −65 meV when squeezed and by +62 meV when stretched, so its dE/d ln V is 3.18 eV and its dE/dP is −61.2 meV per GPa.", "The remaining notes are on the crystal's structure and ground state.", "At its size, the gap in r²SCAN+rVV10 is typically 20 to 40% too narrow, by our tests, and can be under half the real one."]}, "run_times": {"this_property": ["r²SCAN+rVV10 relaxation in a fixed cell, 6 runs (8 atoms, 196 k-points): from 9 s to 34 s (both of those: 1 step) on 16 vCPUs, summing to 1.7 min.", "r²SCAN+rVV10 single point with band energies, 3 runs (8 atoms, 50 k-points): from 19 s to 21 s (both of those: bands at 49 k-points) on 4 vCPUs (AMD EPYC), summing to 61 s.", "Together these used 32 vCPU-minutes."]}}